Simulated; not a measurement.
{"material": "amorphous Al₃O₃N", "defect": "interstitial F", "method": "These results are calculated by density functional theory, in the hybrid HSE06 unless a key names another functional. The film is modelled by 6 periodic cells, with no surface, which were chosen from 12 for a low energy and a wide gap. First the learned potential PET-MAD-S 1.6 quenched them from the melt at about 60 K/ps, with springs to keep hot anions from pairing. r²SCAN then aged each by keeping whichever of over 100 local disturbances lowered it, and r²SCAN+rVV10 relaxed it to zero stress. Plain r²SCAN then relaxed its atoms once more. Each site is a random hollow of a cell. The film only relaxes about the defect, and isn't melted or annealed with it, so an impurity that was there during growth may be bonded otherwise. The search can move the defect by a bond or more, and to another place at each charge. Our plane-wave PAW DFT code relaxed each charge at fixed volume and spin, first in r²SCAN (500 eV) from distorted starts and from the neighbouring charges' structures, and then in HSE06 (450 eV) from the best of those, at the k-point (¼, ¼, ¼), with Γ too for the band edges. Spin–orbit coupling and zero-point motion are left out. Charged cells have Kumagai and Oba's correction, and vertical levels that of Gake et al., both in our own code, with the film's dielectric constants from perturbation theory in r²SCAN, at Γ in one to three of its cells.", "known_error": "In our tests, mostly on vacancies, H and main-group guests in oxides and nitrides, a site's thermodynamic level in HSE06 moved by 0.05 eV in VASP at the same structures (root mean square), by 0.2 in a cell four times as large, and by 0.2 with 60% more starts, which moved a mean of six sites by 0.1. Most hardly moved, and a few by 1 eV or more. Those starts moved HSE06's vertical levels by 0.4 eV, and formation energies in both HSE06 and r²SCAN by 0.2, apart from two sites in Si₃N₄. Where we compared them, HSE06's gaps of such cells lay from about 1.5 eV under measured ones (SiO₂ and AlN) to about 1 over (Nb₂O₅), so whether a level near an edge is in a real film's gap isn't settled.", "check_against_measurements": "We found no measured level of an identified defect in an amorphous nitride. In HSE06, eleven vertical levels in amorphous oxides were 0.9 eV from measured absorption, photoemission and detrapping energies (root mean square), which misses our bar of 0.6, though an absorption also has the attraction that these leave out. The error in a change was 1.2 eV, against 2.1 for predicting none. HSE06's thermodynamic levels in two silicate glasses failed against redox potentials in melts: under 80% of pairs were in order, and changes were worse than predicting none. A melt compensates each charge and these cells don't, and the errors follow the defect's charge, by about 1 eV for each unit.", "definitions": "A level is the Fermi level at which two relaxed charges are equal in energy, whatever barrier lies between them. A vertical level keeps the atoms of its first charge, and has no attraction between electron and hole. Each method's edges are its own highest filled and lowest empty levels of the same cell with nothing added. They can be tail states, and they and the film's own traps can lie on the miscoordinated atoms that a fast quench leaves. U is the level at which a charge gains an electron less that at which it loses one. It is given only at sites where every carrier is on or beside the defect, so its mean needn't be the difference of the mean levels. A carrier counts as spread if under about half of it lies in a sphere of 15 atoms' volume. So small a cell can't hold a shallow, hydrogen-like state. A state with no unpaired electron is spin-restricted. Each method has its own state of each charge, which is the lowest that it found, except that one with a spread carrier has to be 0.7 eV lower to count, and one with a carrier trapped elsewhere 0.5 eV. Charges that weren't tried can be lower, as the film itself can trap further carriers. A bond is any contact within 0.45 Å of the covalent radii's sum that no third atom bridges at over 80°. Formation energies have the Fermi level at the method's own valence edge, and exchange atoms with F₂ molecules. They leave out what the glass itself gained, where undoing the defect shows a gain. An atom's spin or share is that in its Voronoi cell.", "charges_tried": ["0", "−1"], "site": "6 of 6", "place_angstrom": [4.82, 9.02, 3.68], "the_host_cells_atoms_by_number_of_bonds_in_r2scan": {"Al": {"4": 30, "5": 16, "6": 2}, "N": {"3": 3, "4": 13}, "O": {"3": 41, "4": 7}}, "structure_before_relaxing_made_from_the_r2scan_host": {"lattice_angstrom": [[10.571, -0.073, -0.04], [-0.075, 10.86, 0.079], [-0.041, 0.079, 10.579]], "positions_angstrom": {"Al1": [8.94, 5.71, 9.36], "Al2": [2.01, 1.91, 4.9], "Al3": [0.2, 10.23, 4.51], "Al4": [6.07, 4.54, 8.64], "Al5": [5.34, 1.67, 9.8], "Al6": [-0.13, 4.74, 6.77], "Al7": [8.74, 5.24, 4.25], "Al8": [7.99, 3.13, 10.71], "Al9": [10.03, 6.71, 1.65], "Al10": [9.63, 2.26, 4.95], "Al11": [1.57, 8.31, 3.0], "Al12": [0.08, 1.65, 10.36], "Al13": [0.91, 4.6, 4.06], "Al14": [5.03, 9.9, 1.09], "Al15": [8.02, 10.0, 6.24], "Al16": [2.28, 0.01, 1.42], "Al17": [7.71, 8.81, 0.85], "Al18": [6.19, 1.69, 6.81], "Al19": [2.73, 2.69, -0.15], "Al20": [0.58, 1.85, 7.75], "Al21": [6.01, 4.5, 5.49], "Al22": [3.66, 4.23, 3.68], "Al23": [4.29, 7.11, 2.81], "Al24": [0.39, 4.37, 10.06], "Al25": [3.97, 7.96, 8.19], "Al26": [6.89, 2.9, 3.47], "Al27": [0.96, 7.15, 8.51], "Al28": [0.68, 9.63, 7.32], "Al29": [5.46, 6.88, 0.22], "Al30": [6.91, 6.31, 2.73], "Al31": [8.07, 0.53, 8.9], "Al32": [3.58, 2.64, 7.57], "Al33": [5.37, 4.1, 1.15], "Al34": [3.34, 5.34, 9.46], "Al35": [7.77, 6.62, 6.83], "Al36": [6.03, 8.68, 5.1], "Al37": [4.52, 1.37, 3.05], "Al38": [3.59, 10.78, 6.03], "Al39": [0.26, 7.02, 5.55], "Al40": [7.05, 8.45, 8.53], "Al41": [7.52, 11.0, 3.33], "Al42": [3.05, -0.09, 9.0], "Al43": [10.13, 9.89, 1.95], "Al44": [3.09, 5.43, 6.42], "Al45": [9.74, 9.33, 10.04], "Al46": [2.92, 8.38, 5.62], "Al47": [2.58, 8.2, 10.83], "Al48": [1.9, 5.64, 1.59], "N49": [0.14, 8.69, 8.81], "N50": [0.01, 5.43, 8.49], "N51": [9.47, 8.42, 1.13], "N52": [4.31, 8.11, 1.16], "N53": [7.45, 0.49, 7.2], "N54": [2.71, 7.12, 9.28], "N55": [7.9, 9.62, 9.66], "N56": [7.01, 4.77, 4.01], "N57": [1.32, 5.42, 5.65], "N58": [7.09, 8.33, 6.63], "N59": [5.13, 5.26, 10.09], "N60": [9.25, 6.0, 5.9], "N61": [1.43, 7.4, 1.42], "N62": [3.48, 4.44, 7.88], "N63": [2.2, 4.49, 0.18], "N64": [1.21, 10.09, 2.79], "O65": [1.08, 2.79, 9.23], "O66": [9.74, 1.16, 8.77], "O67": [9.87, 5.59, 0.27], "O68": [1.92, 9.99, 5.71], "O69": [6.73, 9.95, 1.81], "O70": [4.72, 3.17, 2.85], "O71": [8.3, 1.82, 3.95], "O72": [3.13, 5.62, 2.83], "O73": [9.85, 9.91, 6.1], "O74": [6.52, 5.28, 7.01], "O75": [3.47, 1.07, 4.45], "O76": [7.2, 1.65, 10.07], "O77": [4.47, 1.2, 6.82], "O78": [6.24, 2.77, 5.45], "O79": [7.74, 4.36, 9.42], "O80": [10.08, 2.88, 6.63], "O81": [7.02, 7.21, 0.99], "O82": [1.45, 0.26, 8.03], "O83": [3.75, 7.12, 6.61], "O84": [4.87, 10.8, 10.08], "O85": [4.46, 9.4, 5.41], "O86": [5.84, 7.48, 3.78], "O87": [4.27, 4.78, 5.21], "O88": [4.53, 2.68, 0.38], "O89": [7.04, 3.47, 1.54], "O90": [7.08, 10.03, 4.72], "O91": [3.51, 9.62, 7.82], "O92": [3.01, 7.87, 3.92], "O93": [5.48, 7.89, 9.13], "O94": [0.49, 5.39, 2.6], "O95": [2.13, 3.34, 3.87], "O96": [10.22, -0.06, 0.38], "O97": [9.8, 2.95, 0.26], "O98": [0.29, 8.17, 4.24], "O99": [2.08, 2.31, 6.61], "O100": [2.36, 9.97, 10.57], "O101": [8.01, 6.91, 8.58], "O102": [8.71, 6.39, 2.9], "O103": [9.22, 10.39, 3.33], "O104": [3.4, 1.7, 9.1], "O105": [0.41, 1.23, 4.7], "O106": [5.68, 2.77, 8.27], "O107": [5.38, 5.71, 2.01], "O108": [9.87, 3.87, 4.27], "O109": [1.27, 7.86, 6.74], "O110": [6.21, 1.24, 3.05], "O111": [3.98, 0.13, 1.93], "O112": [1.74, 1.57, 0.8], "F113": [4.82, 9.02, 3.68]}}, "gap_in_hse06_ev": 3.96, "gap_in_r2scan_ev": 3.12, "levels": [{"charges": "0/−1", "above_valence_edge_in_hse06_ev": 0.75, "below_conduction_edge_in_hse06_ev": 3.21, "above_valence_edge_in_r2scan_ev": 0.26, "notes_on_hse06": ["Here the spin changes on the atoms beside the F, and hardly on the F itself."]}], "vertical_levels": [{"from_charge": "0", "to_charge": "−1", "above_valence_edge_in_hse06_ev": 2.64, "below_conduction_edge_in_hse06_ev": 1.33}], "states_in_hse06": [{"charge": "0", "unpaired_electrons": 1, "carriers": "on or beside the defect", "lowest_of_the_charges_tried_at_fermi_levels": "below 0.75 eV", "formation_energy_in_hse06_ev": -2.07, "formation_energy_in_r2scan_ev": -2.32, "bonds_of_the_added_F": "Al at 1.74, Al at 1.84 Å", "atoms_with_most_spin": [{"atom": "N52", "spin": 0.6, "from_the_added_atom_angstrom": 2.5, "bonds": "Al at 1.89, Al at 1.91, Al at 1.91 Å"}, {"atom": "N61", "spin": 0.29, "from_the_added_atom_angstrom": 4.9, "bonds": "Al at 1.79, Al at 1.81, Al at 1.84 Å"}], "unpaired_electrons_tried_in_either_method": [1], "starts": {"HSE06": 1, "r²SCAN": 22}, "largest_force_ev_per_angstrom": 0.025, "relaxed_positions_of_atoms_that_moved_over_0.15_angstrom": {"Al3": [0.34, 10.22, 4.68], "Al9": [9.87, 6.67, 1.7], "Al14": [4.37, 9.86, 0.78], "Al16": [1.99, 0.08, 1.4], "Al17": [7.66, 9.06, 0.96], "Al27": [0.94, 7.0, 8.44], "Al28": [0.77, 9.57, 7.48], "Al41": [7.73, 11.12, 3.44], "Al42": [3.16, 0.02, 8.89], "Al43": [9.87, 10.0, 2.17], "Al45": [9.8, 9.29, 10.21], "Al47": [1.95, 8.34, 10.35], "N49": [0.48, 8.64, 9.17], "N52": [4.18, 7.99, 1.15], "N61": [1.6, 7.51, 1.35], "O69": [8.17, 10.6, 1.8], "O73": [9.93, 9.85, 6.35], "O81": [6.92, 7.38, 1.1], "O84": [4.78, 10.86, 9.87], "O94": [0.5, 5.55, 2.59], "O96": [10.61, -0.17, 0.43], "O100": [2.55, 10.03, 10.57], "O103": [9.35, 10.35, 3.86], "O105": [0.5, 1.26, 4.83], "O109": [1.08, 7.83, 6.85], "O111": [3.78, 0.2, 1.86], "O112": [1.7, 1.71, 0.85], "F113": [6.0, 9.74, 1.37]}}, {"charge": "−1", "unpaired_electrons": 0, "lowest_of_the_charges_tried_at_fermi_levels": "above 0.75 eV", "formation_energy_in_hse06_ev": -1.32, "formation_energy_in_r2scan_ev": -2.06, "correction_included_in_hse06_ev": 0.12, "bonds_of_the_added_F": "Al at 1.75, Al at 1.83 Å", "unpaired_electrons_tried_in_either_method": [0], "starts": {"HSE06": 1, "r²SCAN": 12}, "largest_force_ev_per_angstrom": 0.026, "relaxed_positions_of_atoms_that_moved_over_0.15_angstrom": {"Al3": [0.35, 10.19, 4.7], "Al14": [4.37, 9.83, 0.82], "Al16": [1.98, 0.07, 1.42], "Al17": [7.64, 9.1, 0.96], "Al28": [0.69, 9.54, 7.58], "Al41": [7.72, 11.14, 3.45], "Al43": [9.84, 10.02, 2.19], "Al45": [9.81, 9.29, 10.26], "Al46": [3.03, 8.41, 5.39], "Al47": [2.2, 8.2, 10.6], "N49": [0.5, 8.65, 9.26], "N51": [9.38, 8.45, 1.29], "N52": [4.06, 7.98, 0.99], "N62": [3.65, 4.5, 7.87], "O69": [8.17, 10.67, 1.81], "O73": [9.93, 9.87, 6.38], "O81": [6.9, 7.4, 1.05], "O83": [3.63, 7.17, 6.52], "O84": [4.77, 10.86, 9.92], "O92": [3.03, 7.95, 3.72], "O96": [10.6, -0.14, 0.47], "O98": [0.41, 8.1, 4.33], "O100": [2.52, 10.03, 10.62], "O103": [9.35, 10.34, 3.9], "O105": [0.51, 1.24, 4.86], "O109": [0.97, 7.82, 6.94], "O111": [3.77, 0.19, 1.9], "O112": [1.7, 1.72, 0.88], "F113": [6.0, 9.76, 1.45]}}]}